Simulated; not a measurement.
{"formula": "NiPdTaTe3", "space_group": "P2_1/m", "property": "orbital make-up of the electronic states", "method": {"name": "r²SCAN+rVV10, with Löwdin's projections of the states", "program": "our DFT code", "known_error": "In our tests on 61 crystals, our DFT code and VASP agreed within 0.05 eV on a centre and 1 point on a share nine times in ten, but another choice of orbitals often changes a share by 10 to 60% of itself, and typically moves a centre by 0.1 eV, or by 0.3 for an early metal's d and 0.7 for a metal's p."}, "notes": ["Our DFT code projects the states on free atoms' orbitals, made orthogonal by Löwdin's method, and our own script averages over energy, so counts and shares are approximate.", "A shell's centre is the mean energy of the middle 80% of its filled states, over all its element's atoms, and its marks are the means around their 10% and 90% points. Its count includes its share of the bonds, so a formally empty shell has one too.", "Energies are from the Fermi level, and states are counted down to −12 eV, or −17 for Ta 5d, Te 5s and Te 5p. A shell may have gaps between its marks, so its centre is a mean and needn't be a level. Weight in a distant band can pull a mark far out, and the centre too.", "Densities of states are of both spins, and are converged to about 5%, except beside narrow peaks and in dips. Those at the Fermi level are averaged over about 0.1 eV, so beside a steep edge they take in its tail.", "The rest of the states lies in shells that aren't named, such as most elements' outer s, or in no orbital, as between the atoms. Most metals' empty p shells aren't projected on, so their neighbours' counts and shares take in part of that weight.", "These states are calculated without spin–orbit coupling, which would split Ta 5d and Te 5p."], "values": {"filled_shells": {"Ni 3d": {"electrons_per_atom": 8.9, "centre_eV": -2.15, "lower_mark_eV": -4.0, "upper_mark_eV": -0.8}, "Pd 4d": {"electrons_per_atom": 9.3, "centre_eV": -3.18, "lower_mark_eV": -4.9, "upper_mark_eV": -1.1}, "Ta 5d": {"electrons_per_atom": 4.1, "centre_eV": -2.87, "lower_mark_eV": null, "upper_mark_eV": -0.7}, "Te 5s": {"electrons_per_atom": 1.8, "centre_eV": -11.61, "lower_mark_eV": -12.6, "upper_mark_eV": -6.5}, "Te 5p": {"electrons_per_atom": 4.2, "centre_eV": -3.4, "lower_mark_eV": -5.6, "upper_mark_eV": -0.8}}, "states_at_the_fermi_level_per_eV_per_atom": 0.37, "mean_states_per_eV_per_atom_in_ranges_from_the_fermi_level": {"−1.5 to 0 eV": 0.88, "−0.3 to 0 eV": 0.54, "0 to 0.3 eV": 0.34, "0 to 1.5 eV": 0.33}, "shares_at_the_fermi_level_percent": {"Te 5p": 45, "Ta 5d": 18, "Pd 4d": 16, "Ni 3d": 16, "Te 5s": 1, "the rest": 4}, "states_at_the_fermi_level_per_eV_per_atom_of_its_element": {"Ni 3d": 0.35, "Pd 4d": 0.36, "Ta 5d": 0.39, "Te 5s": 0.007, "Te 5p": 0.33}}, "structure": {"cell": {"a": 7.694, "b": 3.74, "c": 10.387, "beta": 106.94}, "sites": [["Ni", "2e", 0.0427, 0.25, 0.4355], ["Pd", "2e", 0.6106, 0.25, 0.0926], ["Ta", "2e", 0.1997, 0.25, 0.6965], ["Te", "2e", 0.5674, 0.25, 0.8177], ["Te", "2e", 0.7272, 0.25, 0.4944], ["Te", "2e", 0.9717, 0.25, 0.1792]], "relaxed_in": "r²SCAN+rVV10", "starting_structure": "a calculated one, made by putting other elements into a structure from the Materials Project or the Crystallography Open Database and relaxing it with the learned potential PET-OMat"}, "ground_state": {"method": "r²SCAN+rVV10", "program": "our DFT code", "energy_above_hull_meV_per_atom": 0, "magnetic_order": "none"}, "notes_on_the_results": {"notes": ["Part of Ta 5d lies far down, among the s bands, which pull its lower mark down to −7.2 eV, so that isn't given as a value.", "Within 1.5 eV of the Fermi level the density of states, per eV and atom and averaged over about 0.1 eV, is highest (1.27) at the lower end of that range. Within 1.5 eV of the Fermi level it is lowest (0.12) at +0.65 eV."]}, "run_times": {"this_property": ["Our DFT code, r²SCAN+rVV10 single point with density of states (12 atoms, 200 k-points, 1,134-point k-mesh for the density of states): 72 s on 16 vCPUs (AMD EPYC)."]}}